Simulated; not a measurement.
{"formula": "CsK2Yb(PO4)2", "space_group": "P-3m1", "property": "magnetic ordering temperature, exchange couplings and magnons", "method": {"name": "r²SCAN fit to collinear orders' energies, with a classical Monte Carlo", "program": "The DFT code and UppASD 6.0.2", "known_error": "Our tests had too few crystals with such spins to give its error."}, "notes": ["These values belong to the calculated collinear order, which may well not be the real one, and another order would have others.", "The couplings are from the energies of collinear orders, with the relaxed crystal held. 6 runs were made, in cells of up to 28 atoms. The k-meshes have 45 to 50 points.", "The Curie–Weiss temperature is much rougher than an ordering temperature, and can have the wrong sign where couplings compete.", "With the same couplings, quantum spins S would have mean-field and Curie–Weiss temperatures (S + 1)/S times as large as these classical ones.", "The remaining notes are on the crystal's structure and ground state.", "r²SCAN binds trivalent Yb too weakly, by about 0.6 eV for each Yb atom beyond its usual error, and divalent YbCl₂ by 0.4, in our tests against measurement. It also puts Yb's filled 4f levels too high, which narrows the gap of a compound of divalent Yb or closes it.", "Beside the open 4f shell of trivalent Ce, Eu or Yb, the gap in r²SCAN usually opens at the 4f levels, and was 4 to 8 times too narrow in our tests on five oxides.", "With spin–orbit coupling a gap in r²SCAN is usually too narrow, so it needn't be nearer the real one than the gap without.", "r²SCAN can choose the wrong magnetic order, or give one to a crystal that really has none."], "caution": "Some of these results are doubtful; see the notes after them.", "structure": {"cell": {"a": 5.64, "c": 7.903}, "sites": [["Cs", "1a", 0, 0, 0], ["K", "2d", "1/3", "2/3", 0.2579], ["Yb", "1b", 0, 0, 0.5], ["P", "2d", "1/3", "2/3", 0.7296], ["O", "2d", "1/3", "2/3", 0.9209], ["O", "6i", 0.1845, 0.8155, 0.6607]], "relaxed_in": "r²SCAN", "starting_structure": "a measured one from the Crystallography Open Database"}, "values": {"curie_temperature_K": null}, "ground_state": {"method": "r²SCAN", "program": "dft", "energy_above_hull_meV_per_atom": 0, "magnetic_order": "ferromagnetic", "kind_of_order_is_decided_in_this_method": false}, "notes_on_the_results": {"notes": ["Because of the f moments of Yb, none of the figures below is given as a value.", "They are fitted to E = −Σ J e·e over pairs of unit vectors, so a positive J favours parallel spins. There are 2 couplings, out to 7.9 Å, which take in those of longer bonds. Of the couplings, 1 is too small to tell from none, and taken as none. The fit misses the energies by 0.00 meV per spin, where those energies span 0.17 meV per spin. The spins are Yb 1.0 μB, by the orders' net moments. Spin–orbit coupling is left out, and the functional describes the f moments of Yb badly, so what follows may be far from the truth. One of the orders lies 0.17 meV per spin below the calculated order.", "The chief couplings in meV, each with the first atom's number of such neighbours: Yb–Yb −0.04 (6 at 5.64 Å).", "All of one atom's couplings add up to: Yb −0.25 meV.", "Cooled in UppASD, the model ends in a spiral or canted state, 0.19 meV per spin below this order. In that state the Yb–Yb pairs at 5.64 Å that are parallel in this order have a mean cosine of −0.50.", "In a classical Monte Carlo (UppASD) the cooled state orders at 0.15 K, against 0.48 K in mean field. That state isn't the collinear order that was calculated. In one direction its order has next to no stiffness, since its layers or chains are hardly coupled or since couplings cancel, and a lone layer or chain of such spins never quite orders. So the Monte Carlo's figure is only an estimate: the temperature at which the order spreads across the finite sample that was simulated, or across one of its layers. Whether and where the real crystal orders would depend on its anisotropy and on quantum fluctuations, which are left out. The Curie–Weiss temperature is −0.96 K.", "The remaining notes are on the crystal's structure and ground state.", "The magnetic order is undecided, since the lowest states are too close to rank with confidence.", "The gap depends on the order: in r²SCAN and on the same k-points, another state, with opposed spins and no net moment, has a gap that is 0.07 eV wider."]}, "run_times": {"this_property": ["r²SCAN single point, 6 runs (28 atoms, spin-polarised): from 20 s (50 k-points) to 46 s (48 k-points) on 16 vCPUs (AMD EPYC), summing to 3.1 min.", "UppASD, classical Heisenberg Monte Carlo temperature scan with the model's ground state (1 spin and 3 couplings per cell, supercells of some thousands of spins): 74 s on 16 vCPUs (AMD EPYC).", "Together these used 70 vCPU-minutes."]}}